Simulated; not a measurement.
{"film": "TaN", "face": "ε-TaN(10-11)", "precursor": "Ta(CH3)3Cl2", "co_reactants": ["(CH3)2NNH2"], "about": "A calculated cycle of thermal atomic layer deposition (ALD), in growth on one face of the film itself, so it says nothing of nucleation on another material. Its values are calculated, and use a measurement only where they say so. The precursor and the process may never have been tried, and volatility wasn't calculated. * marks an adsorbed species, (g) a gas and (s) a solid. Formulas show which atoms are joined, and no multiple bonds.", "caveat": "In rev-vdW-DF2's tests of this slab with Cl, CO and an adatom, a finer k-mesh than the energies' moved an energy of adsorption by up to 0.02 eV (0.7%), a wider cell (where the site was the same) by 0.006 eV (0.3%), and more held layers by 0.03 eV (1.1%), where the percentages are of those energies' mean size. Vibrations are taken on a rigid slab, so by the reduced mass the stretch of a bond to one of its N, other than H's, can be a quarter or more too low. The film is taken to be this form of the crystal, though it may grow in another, or be amorphous.", "series": ["Thermal ALD on ε-TaN(10-11) with (CH3)2NNH2, in which the metal's precursor changes", "Thermal ALD on ε-TaN(10-11) from Ta(CH3)3Cl2, in which the co-reactant changes", "Thermal ALD from Ta(CH3)3Cl2 and (CH3)2NNH2, in which the film or its face changes"], "conditions": "Ta(CH3)3Cl2 at 10 Pa for 2 s, then (CH3)2NNH2 at 100 Pa for 10 s, each followed by 5 s in vacuum.", "method": {"slab": "The slab was cut from the crystal at rev-vdW-DF2's lattice (a = 5.210, c = 2.913 Å), and is 9.2 Å thick, with its lowest 58% of atoms held and N outermost. In rev-vdW-DF2 it had the lowest surface energy of 12 endings with the film's own formula, of 4 low-index faces that aren't polar, each in its smallest cell.", "dft": "Plane-wave PAW DFT in our DFT code. Each adsorbed fragment and each step was calculated alone on a slab about 11 to 14 Å wide. Learned potentials proposed poses and paths, and rev-vdW-DF2 gave the structures and the adsorbates' harmonic vibrations. r²SCAN+rVV10, optB88-vdW and RPBE are single points on those. optB88-vdW is close kin to rev-vdW-DF2, so their agreement shows little. RPBE has no dispersion, and can leave a molecule unbound on those structures, which acts as a false barrier to its landing, so its kinetics means little for bulky precursors.", "network": "The steps were listed by rule: the loss of each ligand, the scissions of small fragments, chosen transfers of H and of ligands, and the ways to volatile products. A step outside that list may be faster. A metal complex or silane that any of our cycles doses is taken only in the pose in which it lands, even where a step makes it on the face. Some have a form that is lower by 0.2 to about 2 eV, so such a step can be far too slow. A larger ligand breaks down only by the one or two routes that a rough search with the learned potential PET-MAD found easiest, and takes H in one order. That choice matters: for one Ru precursor, adding other cycles' carbon fragments cut the growth 7 to 600 times, and the precursor's own deposition thousands of times. On a nitride the metal can also take one NH3, or a fragment of it, which may have fewer H as ligands leave. It keeps that while its other ligands leave in one assumed order. The metal and its N then join a nitride as at a kink, bare or with one adsorbed O, or in the further run with one halogen, and nitrides can grow in every run. No N bridges two adsorbed metal atoms, and the slab's own N can be bonded to, but leaves only by way of the solid. An amine or a hydrazine gives the metal N only by breaking on the face. For crowding, species with only N, H and the metal count as a co-reactant's, whichever reactant brought their N.", "rates": "Harmonic transition-state theory, on the adsorbates' own modes less a saddle's lowest, with those under 50 cm⁻¹ raised to that, and ideal gases with their full entropy. There's no tunnelling, and equivalent paths count once. Diffusion and a molecule's landing in its adsorbed state are assumed to have no barrier. An atom joins or leaves a solid, with no barrier, as a bare adatom. On a flat face a lone one usually lies well above the solid, so the last ligand may leave more easily at a real step or island. A metal atom can also do so with one of the face's O, as at a kink, and in a further run with one halogen. Either can give etching, which may or may not be real. Where DFT's layers of a compound film's own elements, or of Al or Zn, gather into islands, atoms also pass straight between those and the solids, which can speed etching as well as growth, though a step's values are a lone adatom's. Other atoms first have to leave theirs.", "simulation": "Our own mean-field rate equations, with 15 sites a nm² and nothing fitted to measurements, ran from the clean face for up to 100 cycles. Residues can go on building up for thousands, so even a growth that isn't marked as still changing may later fall, or stop. By-products never return, one with a metal, Si or B but no C or H leaves no faster than its vapour pressure in that functional allows (where it isn't also a reactant, and the calculated solids and 100 Pa of O2 can make it up; RPBE's is often many powers of ten above the others', and can give false etching), and the face keeps its structure. In a cycle, residues stay on top and block the face, and a solid that their chemical potentials favour is only noted. The precursor was also run by itself, on the steps that all its cycles on this face share, and once more with its metal's carbides, nitrides, oxides and phosphides free to grow and one atomic layer of the film within reach. Any carbon of its own can also become graphite, with no barrier, in a third such run, and in no other. In those three its own O, and its N except on a nitride, are crowded as its other fragments are. No other solid has a surface of its own, so the model can miss the growth of an oxide that ends a real window. The cycles ended sooner only where they repeated exactly, or were very slow to integrate. Any others are marked as still changing if their deposit varied by over 5% plus 0.005 atoms a nm² in the last 30, unless they swing. A swing's mean can depend on the time steps. The metal and each calculated compound of the film's two elements can grow, with no barrier to nucleation or to mixing, though a bare metal atom reaches a compound only through its pure solid, and one atomic layer of the earlier film can react in each cycle, or in the whole of a reactant's run by itself. Many windows rest on that depth. Bare foreign adatoms that are under 1e-20 a site name no solid, unless the face also holds islands of them, or bare carbon chains.", "crowding": "A fragment's binding weakens as in DFT's layers of it, or of one with the same two or more atoms other than H, and steeply beyond the densest, which a small cell can make too sharp for a large ligand. Any other, and NH3, is raised by the layer's spreading pressure times its van der Waals footprint, and if it's volatile by at most its binding. Any attraction in DFT's layers is left out, unless single atoms gather into islands. A gas with a calculated vapour pressure counts as volatile above 1e-4 Pa, a sharp switch that can itself start or stop the growth. Only this cycle's own layers lend their curves, so another cycle on this face may crowd the same fragment differently. A molecule that may lie on top of the layer takes almost no room, so one that evaporates slowly can pile up past a layer. A metal complex's saddle is raised as its reactants are, and any other by the mean of its two sides. There are no hydrogen bonds between unlike species, so NH3 and H2O are hindered too much. In 5678 of our rev-vdW-DF2 calculations of a fragment or a saddle in a layer of another, made after this rule was chosen, the mean rise was 0.52 eV, and 0.80 eV by this rule, whose mean error was 0.50 eV (77% of the rises' mean size). 40% of those layers were of O, CO, Cl or F, and 75% on pure metals. A full layer can jam, since a step's products need their whole size in it, which can give a false lack of growth. Growth can be very sensitive to those sizes: making one residue 7% smaller cut one cycle's a hundredfold, and giving fragments that differ only in H their own sizes, in place of one, moved some onsets by over 200 K, in several functionals alike. The model also assumes that H crowds only H, that bare metal atoms crowd only each other, that a co-reactant's own O, N, halogen, Si, B, Al or Zn species crowd only each other (but for O beside a halide or oxide precursor), and that all the rest crowd each other. In DFT's layers those groups do crowd each other. The assumption stands in for a real layer's defects and for reactions on top of it, so the groups' amounts can add up to more than a real face holds. One further run has a single group. Where a layer was calculated in two cells, and its lone fragment binds more strongly in the wider one than in the narrower, that gain is left out, as is any smaller repulsion."}, "checks_against_measurements": ["This model missed our pass mark against published processes (70% of each outcome right, and temperatures within 50 K, better than guessing their median and 75% in order). So did an earlier version, whose cases guided its changes. It ran at its own doses, on flat faces, and is fitted to no case, but wasn't built blind to any. Growth counted, self-limited or not, at any temperature that the paper tried, unless one foreign solid stayed favoured. The figures are rev-vdW-DF2's. Its new cases are too few for a pass. Of 6 processes that grew the metal, it grew it in 3, but all of those are just old cases with one more dose. In 6 that grew an oxide or a nitride, it grew no metal, but nothing else either. For 7 precursors, its temperatures of decomposition were a mean 219 K from the published ones (42% of the absolute temperature; +162 K with its sign), or 120 K (23%; +40 K) if their carbon can become graphite, against 85 K for guessing their median. Many of the published ones are only upper bounds, and one is disputed. On the old cases, which are no test of the changes, it grew the metal in 19 of the 24 that did (RPBE in 4, and rev-vdW-DF2 in 2 if every adsorbate crowds every other), and wrongly in 3 of the 11 that didn't. It was off by 78 K (16%; +58 K) in 18 lowest reported temperatures of growth, against 47 K for guessing, and by 267 K (50%; +255 K) in 8 of decomposition, or 126 K (24%; +37 K) with graphite, against 86 K. Temperatures outside 50 to 650 °C count as those ends, and without graphite 9 of the 15 precursors didn't decompose below 650 °C. Most of the processes that grew the metal burn the ligands of Ru, Rh or Ir, and none confirms the model's growth from a chloride, or of a silicide or an aluminide.", "The model also missed our pass mark on published processes for Co, Cu, Ni, Pt, W and four nitrides, with no silicide or aluminide among them. They were listed beforehand, but the model was then changed after runs on closely related cycles, and a few weren't calculated. In rev-vdW-DF2 it grew the metal in 13 of 15 that did (7 if every adsorbate crowds every other, and 4 in RPBE), though two of those were only a Cu precursor's own decomposition. The count stayed at 13 until more of nitrogen's steps were added, which made it 14, but that came after these results had been seen, so the gain is no test. It grew the metal in just 2 of 12 more that had been set aside as poorer tests. It grew a conducting nitride in 2 of 10 that did, and only from 450 °C. Of 28 that gave an oxide, another nitride or nothing, it wrongly grew the conductor in 11 (4 with that crowding), and nothing in 14. With O₂ or O₃ as the only co-reactant, all 12 processes of Co, Cu, Ni and W really gave oxides, but it gave the metal in 7. It was off by a mean 122 K (23% of the absolute temperature; +89 K with its sign) in 11 lowest reported temperatures of growth, most of all on the nitrides, against 79 K for guessing their median. In 11 temperatures of decomposition, many only bounds and none on Cu or Ni, it was off by 264 K (51%; +264 K), or 135 K (26%; +84 K) with graphite, against 66 K. Those figures count as 650 °C the 2 that didn't grow below that, and the 7 that didn't decompose (1 with graphite).", "Against the tabulated enthalpies of 26 whole reactions of 12 precursors (halides, carbonyls and RuO₄), for each molecule of precursor, the mean absolute error was 1.57 eV (47% of the mean size) in rev-vdW-DF2, 1.59 (47%) in r²SCAN+rVV10, 1.94 (57%) in optB88-vdW and 1.76 (52%) in RPBE. Every one was too far uphill in every method, so the methods' spread doesn't show this error. VASP repeated three of them in all but RPBE, and was a further 0.05 to 0.36 eV uphill (2% to 13% of the error). In rev-vdW-DF2, 93 differences between them of over 0.3 eV (5.1 on average) were 15% off, and 95% had the right sign. So rev-vdW-DF2 missed our pass mark (0.5 eV and 15%). For 3 that burn two precursors' ligands, the mean absolute error was 5.53 eV (8.9% of the mean size) in rev-vdW-DF2, 4.46 (7.1%) in r²SCAN+rVV10, 5.67 (9.1%) in optB88-vdW and 4.88 (7.8%) in RPBE. So rev-vdW-DF2 missed our pass mark (the same).", "Against 15 barriers of small molecules on Ru, Rh, Ir and NiAl, derived from measurements (three are those of functionals that match molecular beams, one of them RPBE), the mean absolute error was 0.41 eV (46% of the mean size) in rev-vdW-DF2, 0.50 (55%) in r²SCAN+rVV10, 0.35 (39%) in optB88-vdW and 0.16 (18%) in RPBE. On average rev-vdW-DF2 put the 7 from the gas 0.56 eV (77%) too low, the 5 splittings on the surface 0.29 eV (31%) too low and the 3 recombinations 0.28 eV (22%) too high. In rev-vdW-DF2, 29 differences between them of over 0.2 eV (0.87 on average) were 58% off, and 86% had the right sign. So rev-vdW-DF2 missed our pass mark (0.2 eV and 25%, with differences under 50% off and 85% right in sign). RPBE met it. Trends between faces are barely tested. No measured case had a halogen, a precursor or a large ligand, or was on Mo or a silicide.", "Against 9 binding energies of H, O and small molecules on Ru, Rh and Ir, derived from measurements, the mean absolute error was 0.33 eV (29% of the mean size) in rev-vdW-DF2, 0.49 (43%) in r²SCAN+rVV10, 0.33 (29%) in optB88-vdW and 0.29 (25%) in RPBE. In rev-vdW-DF2, all of them were too strong. RPBE's error is mostly that of NH₃ and two alkanes, which it binds too weakly or not at all. In rev-vdW-DF2, 7 differences between them of over 0.2 eV (0.61 on average) were 25% off, and 100% had the right sign. So rev-vdW-DF2 missed our pass mark (0.2 eV and 25%, with differences under 50% off and 85% right in sign). Trends between faces are barely tested. No measured case had a halogen, a precursor or a large ligand, or was on Mo or a compound."], "this_network": {"fragments": 98, "steps": {"with a saddle": 180, "with no saddle on their lowest proposed path": 5, "with an estimated top": 16, "dropped, since a fragment of theirs falls apart by itself": 3}, "layers": 13}, "how_steps_are_given": "Each functional's list is the reaction energy and the barrier (electronic, in eV), and log10 of the rate constant per second at 200, 300 and 400 °C. All are for the bare face, and count from reactants that lie apart, so crowding changes them. A rate is the constant times each reactant's coverage, and a landing's is for one site at its dose's pressure. The bonds and the prefactor are rev-vdW-DF2's, and the prefactor goes with the electronic barrier at 300 °C. The lists of fastest steps rank only scissions, chosen transfers and desorption, and not additions or most other reverse steps, which may be faster.", "cycle": {"simulation": "rev-vdW-DF2's at 325 °C", "outcome": "unlimited growth, with solid C favoured", "its last cycle's balance for each Ta atom, to two figures, without traces but with side reactions, which an endless supply of gas can make huge": "Ta(CH3)3Cl2(g) + 5.4 (CH3)2NNH2(g) → 0.013 Ta3N5(s) + 0.016 Ta4N5(s) + 0.17 Ta5N6(s) + 0.024 TaN(s) + 0.11 C2H4(g) + 4 C2H2(g) + 5.4 HCN(g) + 18 H2(g) + 2.1 N2(g) + 0.14 CH4(g) + 2 HCl(g)", "doubt": "For its gases to leave at 325 °C, the model's crowding has to weaken their binding: HCN's by at least 1.1 eV, C2H2's by at least 1.4 eV and HCl's by at least 1.4 eV. On a real face they may stay, or react in another way.", "route": "One closed route along that cycle's net flows, for one unit of Ta5N6. Others run beside it, so its net reaction needn't be the balance.", "net": {"reaction": "5 Ta(CH3)3Cl2(g) + 6 (CH3)2NNH2(g) → Ta5N6(s) + 21/2 C2H2(g) + 6 HCN(g) + 28 H2(g) + 10 HCl(g)", "electronic energy, and free energy at 200, 300 and 400 °C with each gas at 1 bar, in eV": {"rev-vdW-DF2": [32.83, -0.73, -6.17, -11.69], "r²SCAN+rVV10": [37.52, 3.95, -1.49, -7.0], "optB88-vdW": [32.16, -1.41, -6.85, -12.36], "RPBE": [32.65, -0.92, -6.36, -11.87]}, "agreement": "The functionals agree on the sign at 300 °C, where they differ by up to 5.36 eV, or 103% of its mean size."}, "doses": [{"dose": "Ta(CH3)3Cl2", "sum": "5 Ta(CH3)3Cl2(g) + 5 N* → 5 TaN(s) + 5/2 H2(g) + 10 HCl(g) + 15 CH2*", "steps": [{"step": "Ta(CH3)3Cl2(g) → Ta(CH3)3Cl2*", "times": "5", "rev-vdW-DF2": [-3.46, 0.0, 3.7, 3.6, 3.6], "r²SCAN+rVV10": [-3.8, 0.0, 3.7, 3.6, 3.6], "optB88-vdW": [-3.51, 0.0, 3.7, 3.6, 3.6], "RPBE": [-1.54, 0.0, 3.7, 3.6, 3.6]}, {"step": "Ta(CH3)3Cl2* → Ta(CH3)2Cl2* + CH3*", "times": "5", "note": "In DFT further bonds parted beyond its top.", "rev-vdW-DF2": [-1.11, 0.09, 12.2, 12.4, 12.5], "r²SCAN+rVV10": [-1.2, 0.03, 12.8, 12.8, 12.9], "optB88-vdW": [-1.08, 0.02, 12.9, 12.9, 12.9], "RPBE": [-1.01, 0.0, 13.0, 13.1, 13.1], "bonds_at_the_saddle": "Ta–C 2.99 Å", "log10_prefactor": 13.1}, {"step": "Ta(CH3)2Cl2* → Ta(CH3)Cl2* + CH3*", "times": "5", "rev-vdW-DF2": [-0.59, 0.33, 10.8, 11.4, 11.8], "r²SCAN+rVV10": [-0.65, 0.33, 10.8, 11.4, 11.8], "optB88-vdW": [-0.69, 0.25, 11.7, 12.1, 12.4], "RPBE": [-0.92, 0.17, 12.5, 12.8, 13.0], "bonds_at_the_saddle": "Ta–C 3.09 Å", "log10_prefactor": 14.3}, {"step": "Ta(CH3)Cl2* + N* → Ta(CH3)NCl2*", "times": "5", "rev-vdW-DF2": [-0.78, 0.38, 7.6, 8.4, 8.9], "r²SCAN+rVV10": [-0.8, 0.48, 6.5, 7.5, 8.1], "optB88-vdW": [-0.77, 0.42, 7.2, 8.0, 8.6], "RPBE": [-0.75, 0.47, 6.7, 7.6, 8.2], "bonds_at_the_saddle": "Ta–N 3.41 Å", "log10_prefactor": 11.7}, {"step": "Ta(CH3)NCl2* → TaNCl2* + CH3*", "times": "5", "rev-vdW-DF2": [-0.52, 0.49, 7.5, 8.4, 9.0], "r²SCAN+rVV10": [-0.59, 0.59, 6.4, 7.5, 8.2], "optB88-vdW": [-0.55, 0.56, 6.8, 7.8, 8.5], "RPBE": [-0.6, 0.69, 5.4, 6.7, 7.5], "bonds_at_the_saddle": "Ta–C 3.19 Å", "log10_prefactor": 12.7}, {"step": "TaNCl2* → TaNCl* + Cl*", "times": "5", "note": "Its lowest proposed path had no saddle. Any further barrier is the height of a pose on that path over the lowest one.", "rev-vdW-DF2": [-0.12, 9.0, 9.6, 10.1], "r²SCAN+rVV10": [-0.09, 0.42, 8.2, 9.0, 9.5], "optB88-vdW": [-0.06, 0.39, 8.5, 9.2, 9.7], "RPBE": [-0.1, 0.43, 8.1, 8.9, 9.5], "log10_prefactor": 12.7}, {"step": "TaNCl* → TaN* + Cl*", "times": "5", "rev-vdW-DF2": [0.15, 0.54, 6.5, 7.5, 8.2], "r²SCAN+rVV10": [0.17, 0.54, 6.5, 7.5, 8.2], "optB88-vdW": [0.07, 0.46, 7.4, 8.3, 8.9], "RPBE": [0.31, 0.61, 5.7, 6.9, 7.7], "bonds_at_the_saddle": "Ta–Cl 3.21 Å", "log10_prefactor": 12.3}, {"step": "TaN* → TaN(s), as at a kink, with no saddle by assumption", "times": "5", "reaction_energy_eV": {"rev-vdW-DF2": -1.39, "r²SCAN+rVV10": -1.53, "optB88-vdW": -1.29, "RPBE": -1.14}}, {"step": "CH3* → CH2* + H*", "times": "15", "rev-vdW-DF2": [-0.65, 0.55, 7.3, 8.1, 8.7], "r²SCAN+rVV10": [-0.64, 0.57, 7.0, 7.9, 8.5], "optB88-vdW": [-0.59, 0.62, 6.5, 7.5, 8.2], "RPBE": [-0.4, 0.72, 5.5, 6.6, 7.4], "bonds_at_the_saddle": "C–H 1.47 Å", "log10_prefactor": 12.9}, {"step": "Cl* + H* → HCl(g)", "times": "10", "note": "No minimum was found for HCl*, whose pieces stand for it.", "rev-vdW-DF2": [3.45, 3.45, -20.7, -14.4, -10.0], "r²SCAN+rVV10": [3.73, 3.73, -23.7, -16.8, -12.0], "optB88-vdW": [3.53, 3.53, -21.5, -15.0, -10.5], "RPBE": [2.86, 2.86, -14.4, -9.2, -5.5], "log10_prefactor": 16.0}, {"step": "2 H* → H2(g)", "times": "5/2", "note": "No minimum was found for H2*, whose pieces stand for it.", "rev-vdW-DF2": [1.92, 1.92, -4.5, -1.0, 1.4], "r²SCAN+rVV10": [2.09, 2.09, -6.3, -2.5, 0.2], "optB88-vdW": [1.9, 1.9, -4.3, -0.9, 1.6], "RPBE": [1.61, 1.61, -1.2, 1.7, 3.8], "log10_prefactor": 15.9}]}, {"dose": "(CH3)2NNH2", "sum": "5 TaN(s) + 6 (CH3)2NNH2(g) + 15 CH2* → Ta5N6(s) + 21/2 C2H2(g) + 6 HCN(g) + 51/2 H2(g) + 5 N*", "steps": [{"step": "(CH3)2NNH2(g) → (CH3)2NNH2*", "times": "6", "rev-vdW-DF2": [-2.06, 0.0, 5.0, 5.0, 4.9], "r²SCAN+rVV10": [-2.3, 0.0, 5.0, 5.0, 4.9], "optB88-vdW": [-2.14, 0.0, 5.0, 5.0, 4.9], "RPBE": [-0.9, 0.0, 5.0, 5.0, 4.9]}, {"step": "(CH3)2NNH2* → CH3N(CH3)NH* + H*", "times": "6", "rev-vdW-DF2": [-1.43, 0.42, 9.9, 10.5, 10.8], "r²SCAN+rVV10": [-1.53, 0.43, 9.8, 10.4, 10.7], "optB88-vdW": [-1.44, 0.44, 9.7, 10.2, 10.6], "RPBE": [-1.14, 0.44, 9.7, 10.2, 10.6], "bonds_at_the_saddle": "N–H 1.35 Å", "log10_prefactor": 14.1}, {"step": "CH3N(CH3)NH* → N(CH3)2* + NH*", "times": "6", "rev-vdW-DF2": [-2.44, 0.27, 11.3, 11.8, 12.1], "r²SCAN+rVV10": [-2.53, 0.37, 10.2, 10.9, 11.3], "optB88-vdW": [-2.56, 0.23, 11.8, 12.1, 12.4], "RPBE": [-2.76, 0.04, 13.0, 13.1, 13.1], "bonds_at_the_saddle": "N–N 1.75 Å", "log10_prefactor": 14.1}, {"step": "N(CH3)2* → CH3NCH2* + H*", "times": "6", "rev-vdW-DF2": [-1.17, 0.94, 3.9, 5.5, 6.5], "r²SCAN+rVV10": [-1.27, 1.02, 3.2, 4.8, 6.0], "optB88-vdW": [-1.09, 1.0, 3.4, 5.0, 6.1], "RPBE": [-0.79, 1.09, 2.4, 4.2, 5.4], "bonds_at_the_saddle": "C–H 1.78 Å", "log10_prefactor": 13.7}, {"step": "CH3NCH2* → CH3NCH* + H*", "times": "6", "rev-vdW-DF2": [-0.72, 0.47, 8.9, 9.6, 10.1], "r²SCAN+rVV10": [-0.78, 0.53, 8.3, 9.1, 9.7], "optB88-vdW": [-0.72, 0.47, 8.9, 9.6, 10.1], "RPBE": [-0.63, 0.62, 7.4, 8.3, 9.0], "bonds_at_the_saddle": "C–H 1.70 Å", "log10_prefactor": 13.7}, {"step": "CH3NCH* → CH2NCH* + H*", "times": "6", "rev-vdW-DF2": [-0.49, 1.21, 0.9, 2.9, 4.3], "r²SCAN+rVV10": [-0.57, 1.21, 0.9, 2.9, 4.4], "optB88-vdW": [-0.49, 1.29, 0.0, 2.2, 3.7], "RPBE": [-0.3, 1.37, -0.8, 1.5, 3.1], "bonds_at_the_saddle": "C–H 1.44 Å", "log10_prefactor": 13.6}, {"step": "CH2NCH* → CH2NC* + H*", "times": "6", "rev-vdW-DF2": [0.2, 1.22, 1.4, 3.5, 5.0], "r²SCAN+rVV10": [0.31, 1.34, 0.2, 2.5, 4.1], "optB88-vdW": [0.18, 1.21, 1.6, 3.6, 5.1], "RPBE": [0.16, 1.15, 2.3, 4.2, 5.6], "bonds_at_the_saddle": "C–H 1.75 Å", "log10_prefactor": 14.3}, {"step": "CH2NC* → CN* + CH2*", "times": "6", "rev-vdW-DF2": [-0.87, 0.96, 3.8, 5.5, 6.7], "r²SCAN+rVV10": [-0.98, 0.91, 4.3, 5.9, 7.0], "optB88-vdW": [-0.86, 0.91, 4.3, 5.9, 7.1], "RPBE": [-0.82, 1.01, 3.3, 5.1, 6.3], "bonds_at_the_saddle": "N–C 2.11 Å", "log10_prefactor": 13.9}, {"step": "CH2* → CH* + H*", "times": "21/2", "rev-vdW-DF2": [-0.75, 0.37, 9.6, 10.2, 10.6], "r²SCAN+rVV10": [-0.84, 0.37, 9.6, 10.2, 10.6], "optB88-vdW": [-0.77, 0.36, 9.7, 10.3, 10.7], "RPBE": [-0.71, 0.38, 9.5, 10.1, 10.6], "bonds_at_the_saddle": "C–H 1.66 Å", "log10_prefactor": 13.5}, {"step": "CH2* + CH* → CH2CH*", "times": "21/2", "rev-vdW-DF2": [0.55, 1.72, -5.7, -2.4, -0.1], "r²SCAN+rVV10": [0.57, 1.85, -7.1, -3.6, -1.1], "optB88-vdW": [0.64, 1.67, -5.2, -2.0, 0.2], "RPBE": [0.74, 1.65, -4.9, -1.8, 0.4], "bonds_at_the_saddle": "C–C 2.55 Å", "log10_prefactor": 12.7}, {"step": "CH2CH* → C2H2* + H*", "times": "21/2", "rev-vdW-DF2": [-0.9, 0.38, 9.9, 10.6, 11.0], "r²SCAN+rVV10": [-0.91, 0.44, 9.3, 10.0, 10.6], "optB88-vdW": [-0.94, 0.33, 10.5, 11.0, 11.4], "RPBE": [-0.94, 0.32, 10.6, 11.1, 11.5], "bonds_at_the_saddle": "C–H 1.74 Å", "log10_prefactor": 13.9}, {"step": "C2H2* → C2H2(g)", "times": "21/2", "rev-vdW-DF2": [3.64, 3.64, -21.1, -14.5, -9.8], "r²SCAN+rVV10": [3.97, 3.97, -24.6, -17.4, -12.3], "optB88-vdW": [3.6, 3.6, -20.7, -14.1, -9.5], "RPBE": [2.92, 2.92, -13.5, -8.1, -4.4], "log10_prefactor": 17.5}, {"step": "NH* → H* + N*", "times": "6", "rev-vdW-DF2": [-0.04, 1.58, -2.6, 0.1, 2.0], "r²SCAN+rVV10": [-0.03, 1.64, -3.1, -0.3, 1.6], "optB88-vdW": [-0.07, 1.62, -3.0, -0.2, 1.8], "RPBE": [-0.02, 1.62, -2.9, -0.2, 1.8], "bonds_at_the_saddle": "N–H 1.46 Å", "log10_prefactor": 14.1}, {"step": "CN* + H* → HCN*", "times": "6", "rev-vdW-DF2": [0.04, 1.09, 2.1, 4.1, 5.4], "r²SCAN+rVV10": [-0.03, 1.1, 1.9, 3.9, 5.3], "optB88-vdW": [0.06, 1.09, 2.1, 4.0, 5.4], "RPBE": [0.06, 1.11, 1.9, 3.9, 5.3], "bonds_at_the_saddle": "C–H 1.75 Å", "log10_prefactor": 13.6}, {"step": "HCN* → HCN(g)", "times": "6", "rev-vdW-DF2": [3.3, 3.3, -17.3, -11.3, -7.1], "r²SCAN+rVV10": [3.65, 3.65, -21.1, -14.4, -9.7], "optB88-vdW": [3.25, 3.25, -16.8, -10.9, -6.7], "RPBE": [2.44, 2.44, -8.3, -3.8, -0.7], "log10_prefactor": 17.7}, {"step": "5 TaN(s) + N* → Ta5N6(s)", "reaction_energy_eV": {"rev-vdW-DF2": 0.7, "r²SCAN+rVV10": 0.81, "optB88-vdW": 0.7, "RPBE": 0.83}}, {"step": "2 H* → H2(g)", "times": "51/2", "values": "as above"}]}]}, "competing_reactions": {"fastest_steps_of_each_reactant_and_ligand": {"Ta(CH3)3Cl2*": [{"step": "Ta(CH3)3Cl2* → Ta(CH3)3Cl* + Cl*, with no saddle by assumption", "note": "Many starts of Ta(CH3)3Cl2* fell apart as they relaxed on the learned potential PET-MAD, so the simulation lets it split and rejoin with no saddle, beside any path that has one. DFT didn't test that.", "reaction_energy_eV": {"rev-vdW-DF2": -1.34, "r²SCAN+rVV10": -1.46, "optB88-vdW": -1.36, "RPBE": -1.46}}, {"step": "Ta(CH3)3Cl2* → Ta(CH3)2Cl2* + CH3*", "values": "as above"}, {"step": "Ta(CH3)3Cl2* → Ta(CH3)3Cl* + Cl*", "rev-vdW-DF2": [-1.34, 0.24, 10.4, 10.8, 11.1], "r²SCAN+rVV10": [-1.46, 0.23, 10.5, 10.9, 11.2], "optB88-vdW": [-1.36, 0.21, 10.7, 11.1, 11.4], "RPBE": [-1.46, 0.2, 10.8, 11.2, 11.4], "bonds_at_the_saddle": "Ta–Cl 2.92 Å", "log10_prefactor": 13.0}, {"step": "Ta(CH3)3Cl2* → Ta(CH3)3Cl2(g)", "rev-vdW-DF2": [3.46, 3.46, -15.9, -9.6, -5.3], "r²SCAN+rVV10": [3.8, 3.8, -19.5, -12.6, -7.7], "optB88-vdW": [3.51, 3.51, -16.5, -10.1, -5.6], "RPBE": [1.54, 1.54, 4.5, 7.2, 9.1], "log10_prefactor": 20.8}], "(CH3)2NNH2*": [{"step": "(CH3)2NNH2* → N(CH3)2* + NH2*", "rev-vdW-DF2": [-3.23, 0.32, 10.6, 11.2, 11.5], "r²SCAN+rVV10": [-3.41, 0.39, 9.9, 10.5, 11.0], "optB88-vdW": [-3.35, 0.28, 11.1, 11.5, 11.8], "RPBE": [-3.34, 0.32, 10.6, 11.1, 11.5], "bonds_at_the_saddle": "N–N 1.76 Å", "log10_prefactor": 14.0}, {"step": "(CH3)2NNH2* → CH3N(CH3)NH* + H*", "values": "as above"}, {"step": "(CH3)2NNH2* → (CH3)2NNH2(g)", "rev-vdW-DF2": [2.06, 2.06, -3.0, 0.6, 3.1], "r²SCAN+rVV10": [2.3, 2.3, -5.5, -1.5, 1.3], "optB88-vdW": [2.14, 2.14, -3.9, -0.1, 2.5], "RPBE": [0.9, 0.9, 9.3, 10.8, 11.8], "log10_prefactor": 18.7}], "CH3*": [{"step": "CH3* → CH2* + H*", "values": "as above"}, {"step": "CH3* → CH3(g)", "rev-vdW-DF2": [2.75, 2.75, -12.4, -7.5, -4.1], "r²SCAN+rVV10": [2.74, 2.74, -12.2, -7.4, -4.0], "optB88-vdW": [2.77, 2.77, -12.6, -7.7, -4.2], "RPBE": [2.31, 2.31, -7.7, -3.7, -0.8], "log10_prefactor": 16.7}]}, "the_precursor_alone": {"about": "One dose and purge of the precursor on the clean face at 400 °C, in rev-vdW-DF2's simulation.", "gases_given_off_less_taken_up_per_nm2": {"H2(g)": 32, "C2H2(g)": 11, "Ta(CH3)3Cl2(g)": -9.7, "TaCl5(g)": 3.8, "CH4(g)": 0.25, "C2H4(g)": 0.19, "HCl(g)": 0.12}, "left_on_each_nm2": {"C2*": 3.6, "H*": 0.15}, "doubt": "For its gases to leave at 400 °C, the model's crowding has to weaken their binding: C2H2's by at least 1.2 eV and TaCl5's by at least 1.6 eV. On a real face they may stay, or react in another way.", "one_of_its_routes": "3/5 TaN(s) + Ta(CH3)3Cl2(g) → 3/5 Ta2N(s) + 2/5 TaCl5(g) + 3/2 C2H2(g) + 3 H2(g)", "steps": [{"step": "Ta(CH3)3Cl2(g) → Ta(CH3)3Cl2*", "values": "as above"}, {"step": "Ta(CH3)3Cl2* → Ta(CH3)2Cl2* + CH3*", "values": "as above"}, {"step": "Ta(CH3)2Cl2* → Ta(CH3)Cl2* + CH3*", "values": "as above"}, {"step": "Ta(CH3)Cl2* → Ta(CH3)Cl* + Cl*", "rev-vdW-DF2": [-0.55, 0.18, 9.9, 10.3, 10.6], "r²SCAN+rVV10": [-0.51, 0.26, 9.1, 9.6, 10.0], "optB88-vdW": [-0.51, 0.22, 9.5, 9.9, 10.3], "RPBE": [-0.56, 0.29, 8.8, 9.4, 9.8], "bonds_at_the_saddle": "Ta–Cl 3.21 Å", "log10_prefactor": 11.9}, {"step": "Ta(CH3)Cl* → TaCl* + CH3*", "rev-vdW-DF2": [0.09, 0.63, 6.8, 7.9, 8.7], "r²SCAN+rVV10": [0.06, 0.59, 7.3, 8.3, 9.0], "optB88-vdW": [0.02, 0.6, 7.1, 8.2, 8.9], "RPBE": [-0.03, 0.69, 6.2, 7.4, 8.3], "bonds_at_the_saddle": "Ta–C 3.04 Å", "log10_prefactor": 13.5}, {"step": "TaCl* → Ta* + Cl*", "times": "3/5", "rev-vdW-DF2": [0.49, 0.74, 4.4, 5.8, 6.8], "r²SCAN+rVV10": [0.55, 0.79, 3.9, 5.3, 6.4], "optB88-vdW": [0.49, 0.73, 4.6, 5.9, 6.9], "RPBE": [0.77, 0.92, 2.5, 4.2, 5.4], "bonds_at_the_saddle": "Ta–Cl 3.13 Å", "log10_prefactor": 12.3}, {"step": "TaCl* + Cl* → TaCl2*", "times": "2/5", "rev-vdW-DF2": [0.27, 0.49, 7.2, 8.1, 8.7], "r²SCAN+rVV10": [0.28, 0.47, 7.4, 8.3, 8.9], "optB88-vdW": [0.3, 0.51, 7.0, 7.9, 8.6], "RPBE": [0.3, 0.58, 6.2, 7.3, 8.1], "bonds_at_the_saddle": "Ta–Cl 3.07 Å", "log10_prefactor": 12.4}, {"step": "TaCl2* + Cl* → TaCl3*", "times": "2/5", "rev-vdW-DF2": [0.51, 0.76, 4.4, 5.8, 6.8], "r²SCAN+rVV10": [0.54, 0.82, 3.8, 5.3, 6.4], "optB88-vdW": [0.47, 0.75, 4.5, 5.9, 6.9], "RPBE": [0.56, 0.86, 3.4, 5.0, 6.1], "bonds_at_the_saddle": "Ta–Cl 3.25 Å", "log10_prefactor": 12.5}, {"step": "TaCl3* + Cl* → TaCl4*", "times": "2/5", "rev-vdW-DF2": [0.67, 0.86, 3.0, 4.6, 5.7], "r²SCAN+rVV10": [0.73, 0.95, 2.1, 3.8, 5.0], "optB88-vdW": [0.72, 0.91, 2.5, 4.2, 5.4], "RPBE": [0.79, 0.95, 2.0, 3.8, 5.0], "bonds_at_the_saddle": "Ta–Cl 3.22 Å", "log10_prefactor": 12.2}, {"step": "TaCl4* + Cl* → TaCl5*, with no saddle by assumption", "times": "2/5", "note": "Many starts of TaCl5* fell apart as they relaxed on the learned potential PET-MAD, so the simulation lets it split and rejoin with no saddle, beside any path that has one. DFT didn't test that.", "reaction_energy_eV": {"rev-vdW-DF2": 1.78, "r²SCAN+rVV10": 1.93, "optB88-vdW": 1.76, "RPBE": 1.73}}, {"step": "TaCl5* → TaCl5(g)", "times": "2/5", "rev-vdW-DF2": [4.15, 4.15, -25.9, -18.3, -13.1], "r²SCAN+rVV10": [4.55, 4.55, -30.1, -21.8, -16.1], "optB88-vdW": [4.25, 4.25, -26.9, -19.2, -13.8], "RPBE": [2.21, 2.21, -5.2, -1.3, 1.4], "log10_prefactor": 18.2}, {"step": "CH3* → CH2* + H*", "times": "3", "values": "as above"}, {"step": "CH2* → CH* + H*", "times": "3/2", "values": "as above"}, {"step": "CH2* + CH* → CH2CH*", "times": "3/2", "values": "as above"}, {"step": "CH2CH* → C2H2* + H*", "times": "3/2", "values": "as above"}, {"step": "C2H2* → C2H2(g)", "times": "3/2", "values": "as above"}, {"step": "2 H* → H2(g)", "times": "3", "values": "as above"}, {"step": "Ta* → Ta(s)", "times": "3/5", "reaction_energy_eV": {"rev-vdW-DF2": -1.59, "r²SCAN+rVV10": -1.78, "optB88-vdW": -1.56, "RPBE": -1.72}}, {"step": "2 TaN(s) → Ta2N(s) + N*", "times": "3/10", "reaction_energy_eV": {"rev-vdW-DF2": 0.68, "r²SCAN+rVV10": 0.75, "optB88-vdW": 0.69, "RPBE": 0.36}}, {"step": "4/5 Ta(s) + N* → 1/5 Ta4N5(s)", "times": "3/4", "reaction_energy_eV": {"rev-vdW-DF2": -0.67, "r²SCAN+rVV10": -0.7, "optB88-vdW": -0.65, "RPBE": -0.39}}, {"step": "1/3 Ta4N5(s) → 2/3 Ta2N(s) + N*", "times": "9/20", "reaction_energy_eV": {"rev-vdW-DF2": 0.13, "r²SCAN+rVV10": 0.13, "optB88-vdW": 0.16, "RPBE": -0.11}}]}, "by_thermodynamics": {"about": "Each reactant's most favourable overall reaction by itself or with the film, whatever its rate, among the calculated solids and this network's gases, by rev-vdW-DF2's free energy at 300 °C.", "Ta(CH3)3Cl2": {"reaction": "Ta(CH3)3Cl2(g) → 3/5 TaC(s) + 3/20 C(s) + 2/5 TaCl5(g) + 9/4 CH4(g)", "electronic energy, and free energy at 200, 300 and 400 °C with each gas at 1 bar, in eV": {"rev-vdW-DF2": [-2.52, -3.25, -3.4, -3.54], "r²SCAN+rVV10": [-2.43, -3.16, -3.31, -3.45], "optB88-vdW": [-2.39, -3.12, -3.26, -3.4], "RPBE": [-2.28, -3.01, -3.16, -3.29]}, "agreement": "The functionals agree on the sign at 300 °C, where they differ by up to 0.24 eV, or 7% of its mean size."}, "(CH3)2NNH2": {"reaction": "10 TaN(s) + (CH3)2NNH2(g) → 2 Ta5N6(s) + 2 CH4(g)", "electronic energy, and free energy at 200, 300 and 400 °C with each gas at 1 bar, in eV": {"rev-vdW-DF2": [-3.41, -4.39, -4.54, -4.68], "r²SCAN+rVV10": [-3.51, -4.49, -4.64, -4.78], "optB88-vdW": [-3.68, -4.66, -4.81, -4.95], "RPBE": [-3.08, -4.06, -4.2, -4.35]}, "agreement": "The functionals agree on the sign at 300 °C, where they differ by up to 0.61 eV, or 13% of its mean size."}}, "decomposition_in_the_gas": {"method": "Single points in Gaussian bases in our DFT code, on PBE0-D3(BJ) structures, for the single steps that a search with the learned potential OrbMol-v2 found likeliest. Saddles have transition-state theory's rates, and bonds that break without one a ceiling, from rejoining at every collision. The rates are for 10 Pa of the vapour in 100 Pa of N2, and are forward ones alone, so less is lost where the products rejoin. Surfaces, chains and routes of several steps aren't counted, and can be far faster. Against 5 measured rates of silanes' and aluminium alkyls' eliminations at high pressure, the rates were off by a mean factor of 18.1 in ωB97M-V, 19.8 in PBE0-D3(BJ) and 86.0 in r²SCAN-D4. As free-energy barriers, in ωB97M-V, 8 differences between them of over 0.2 eV (0.68 on average) were 29% off, and 100% had the right sign. So ωB97M-V missed our pass mark (tenfold, with differences under 50% off and 85% right in sign). No transition metal's rate was checked, nor the slowing at low pressure. These rates aren't in the simulation.", "Ta(CH3)3Cl2": {"fastest_at_400_°C": "Ta(CH3)3Cl2 → Ta(CH2)(CH3)Cl2 + CH4", "doubts": ["The total lacks Ta(CH3)3Cl2 → Ta(CH3)Cl2 + C2H6, which has no rate but may be faster."], "log10 of the calculated channels' forward rate per second at 200, 300 and 400 °C": {"ωB97M-V": [-5.2, -1.8, 0.7], "PBE0-D3(BJ)": [-3.7, -0.6, 1.6], "r²SCAN-D4": [-3.6, -0.5, 1.7], "ωB97M(2)": [-4.0, -0.9, 1.4], "CCSD(T)": [-3.5, -0.4, 1.7]}}, "(CH3)2NNH2": {"fastest_at_400_°C": "(CH3)2NNH2 → N(CH3)2 + NH2", "log10 of a ceiling on the calculated channels' forward rate per second at 200, 300 and 400 °C": {"ωB97M-V": [-9.6, -4.9, -1.7], "PBE0-D3(BJ)": [-8.5, -4.0, -1.1], "r²SCAN-D4": [-6.3, -2.5, 0.1], "ωB97M(2)": [-10.2, -5.3, -2.0], "CCSD(T)": [-9.4, -4.7, -1.6]}}}}, "simulated_growth": {"about": "Simulated every 25 °C. Growth is the metal's atoms a nm² in the last cycle, and counts from 0.15. It's unlimited, as in chemical vapour deposition, if it's over 30 or if a dose of the precursor by itself still deposits over a quarter as much after 200 to 1,900 s of it, on the shared steps, which lack any traps or routes that this cycle's add. That deposit may then still be changing, by tenfold or more. What one reactant deposits otherwise is named at about that share, and etching is a net loss of the metal. Such rates assume an endless supply of gas. Self-limited growth needn't be saturated, since the cycle may clear the residues that stop a reactant by itself. A window is where growth is self-limited, the metal's share of the deposit is within 9 at.% of the film's, the precursor doesn't go on depositing with its residues, and no foreign solid is named. One is named only if it's favoured at the end of every dose (in unlimited growth, of the precursor's), among the elements and the incomplete set of compounds, nearly all binary, that were calculated. The face also has to hold over one atom a nm² of each of its foreign elements, even if only in whole ligands, so a solid may be favoured within a window too. Of several, the one that gains most for each of its atoms is named, though another may be more stable. Where the cycles swing, and no solid passes that test in all of them, one that passes it in over half of them is named. Wherever growth passed those tests as self-limited, up to five cycles were also run with the precursor's dose 100 times as long, and likewise with that of any co-reactant with Al or Zn. The precursor's part of a deposit is its metal, and that co-reactant's is all the rest. Unless that part was then under 4.5 atoms a nm², or under 7.5 times the usual growth, whole runs followed with the dose 10 and 100 times as long, and one that swings gives its mean. A rise from one length to the next is steep if each usual dose's length adds over 0.15 atoms a nm², and over a quarter of the usual growth. Growth doesn't count as self-limited where that part passes 45 atoms a nm² (80 for the precursor on a metal, with a co-reactant of Si or B, or with one of Al or Zn where the precursor alone deposits under 0.15) with or after a steep rise, even if it then levels off. Where the hundredfold dose gave under 45, but over 13.5 and over 22.5 times the usual growth, a dose 1,000 times as long was run too, which counts only if its own rise is steep. All those runs start from the clean face, which a longer dose can poison sooner, so a rise can be missed. The amounts are given up to 400 °C, and not for the further runs. All four functionals put every checked deposition from a halide, a carbonyl or RuO4 too far uphill, by about half of its enthalpy's mean size, so a lack of growth, or etching, may be false even where they agree.", "doubt": "On a nitride the model has only some of the states through which a real cycle may run, and the metal has to lose its halogens and organic ligands before it joins the film. That can decide the outcome, so a lack of growth may be false. Any metal from the precursor by itself grows at this compound face's rates, though it would soon cover the face, so such growth may be false. The precursor's carbon has no sink in the model's main runs, so any that stays shuts the face, and limits the growth by assumption. A lack of deposition by the precursor alone, or a window's upper end, is therefore no sign that it's stable. In the other limit, if its carbon can also become graphite with no barrier, which may be too easy, the precursor alone first goes on depositing at 300 °C in rev-vdW-DF2. Only bare C atoms and chains become graphite, so any other fragments can jam the face, and delay that by over 100 K. Growth counts as self-limited at 450 to 475 °C in rev-vdW-DF2; 525 to 600 °C in r²SCAN+rVV10; 425 to 475 °C in optB88-vdW, though it's unlimited at a lower temperature. Only thresholds tell the two apart, so it may still rise in step with the dose. In rev-vdW-DF2 at 400 °C a dose converts or removes nearly all of the main solid in the one layer within reach, so with a deeper reach it might go on.", "rev-vdW-DF2": {"outcomes": {"50 to 300 °C": "no growth of TaN, with solid C favoured", "325 to 375 °C": "unlimited growth, with solid C favoured", "400 °C": "unlimited growth, with solid C favoured; a dose converts or removes nearly all of the main solid within reach, so the amounts may depend on that assumed depth", "425 °C": "unlimited growth, with solid C favoured; the precursor by itself deposits more if its residues can form Ta2C", "450 to 475 °C": "self-limited growth, with solid C favoured; a dose converts or removes nearly all of the main solid within reach, so the amounts may depend on that assumed depth; the precursor by itself deposits more if its residues can form Ta2C", "500 °C": "no growth of TaN, with solid C favoured; the precursor by itself deposits more if its residues can form TaC", "525 to 650 °C": "no growth of TaN, with solid C favoured"}, "°C": [100, 150, 200, 250, 300, 350, 400], "Ta in a cycle": [0, 0, 0, 0, 0.059, 0.6, 1.0], "N in a cycle": [0, 0, 0, 0, 0.073, 0.72, 1.2], "Ta from the precursor alone, with no sink for its carbon": [0, 0, 0, 0, 0.039, 0.46, 0.88], "Ta from the precursor alone, if its residues can form solids, and its carbon graphite, with no barrier": [0, 0, 0, 0, 0.46, 1.5, 7.1], "still_changing_in_the_last_cycle": "275 °C", "C left in broken ligands by its first dose": [5.3, 6.2, 8.6, 9.3, 9.2, 7.9, 7.2], "at_300_°C_where_the_cycles_give_no_growth": {"left_on_each_nm2": {"CH2*": 8.0, "N*": 3.5, "H*": 2.2, "C2*": 0.3}, "most_limiting_step": "CH2* + CH* → CH2CH*, in the dose and purge of (CH3)2NNH2. Its barrier on the bare face is 1.72 eV. Made ten times faster both ways, it raises the growth a few cycles later from 0.059 to 0.17, the most of 36 tried that pile up no residue. Over the last 20 of 200 more cycles the mean growth is 0.17 with that haste, and 0.059 without."}}, "r²SCAN+rVV10": {"outcomes": {"50 °C": "no growth of TaN", "75 to 350 °C": "no growth of TaN, with solid C favoured", "375 to 400 °C": "unlimited growth, off the film's composition, with solid C favoured", "425 °C": "unlimited growth, with solid C favoured", "450 °C": "unlimited growth, with solid C favoured; a dose converts or removes nearly all of the main solid within reach, so the amounts may depend on that assumed depth", "475 °C": "unlimited growth, with solid C favoured; the precursor by itself deposits more if its residues can form Ta2C", "500 °C": "growth, with solid C favoured; a dose converts or removes nearly all of the main solid within reach, so the amounts may depend on that assumed depth; the deposit rises steeply with a longer dose of Ta(CH3)3Cl2, to several layers; the precursor by itself deposits more if its residues can form Ta2C", "525 °C": "self-limited growth, with solid C favoured; a dose converts or removes nearly all of the main solid within reach, so the amounts may depend on that assumed depth; the precursor by itself deposits more if its residues can form Ta2C", "550 °C": "self-limited growth, with solid C favoured; the precursor by itself deposits more if its residues can form Ta2C", "575 to 600 °C": "self-limited growth, with solid C favoured", "625 to 650 °C": "no growth of TaN, with solid C favoured"}, "°C": [100, 150, 200, 250, 300, 350, 400], "Ta in a cycle": [0, 0, 0, 0, 0.0076, 0.14, 0.59], "N in a cycle": [0, 0, 0, 0, 0.033, 0.22, 0.9], "Ta from the precursor alone, with no sink for its carbon": [0.0097, 0, 0, 0, 0, 0.066, 0.45], "Ta from the precursor alone, if its residues can form solids, and its carbon graphite, with no barrier": [0.0097, 0, 0, 0, 0, 0.85, 1.5], "still_changing_in_the_last_cycle": "225 °C", "C left in broken ligands by its first dose": [5.2, 5.7, 6.8, 9.1, 9.3, 9.1, 7.8], "at_350_°C_where_the_cycles_give_no_growth": {"left_on_each_nm2": {"CH2*": 7.9, "N*": 3.5, "H*": 3.0, "C2*": 0.42}, "most_limiting_step": "CH2* + CH* → CH2CH*, in the dose and purge of (CH3)2NNH2. Its barrier on the bare face is 1.85 eV. Made ten times faster both ways, it raises the growth a few cycles later from 0.14 to 0.36, the most of 33 tried that pile up no residue. Over the last 20 of 200 more cycles the mean growth is 0.36 with that haste, and 0.14 without."}}, "optB88-vdW": {"outcomes": {"50 to 300 °C": "no growth of TaN, with solid C favoured", "325 to 400 °C": "unlimited growth, off the film's composition, with solid C favoured", "425 °C": "self-limited growth, with solid C favoured; a dose converts or removes nearly all of the main solid within reach, so the amounts may depend on that assumed depth; the precursor by itself deposits more if its residues can form TaC", "450 to 475 °C": "self-limited growth, with solid C favoured; a dose converts or removes nearly all of the main solid within reach, so the amounts may depend on that assumed depth; the precursor by itself deposits more if its residues can form Ta2C", "500 °C": "no growth of TaN, with solid C favoured; the precursor by itself deposits more if its residues can form Ta2C", "525 to 650 °C": "no growth of TaN, with solid C favoured"}, "°C": [100, 150, 200, 250, 300, 350, 400], "Ta in a cycle": [0, 0, 0, 0, 0.12, 0.25, 0.22], "N in a cycle": [0, 0, 0.011, 0.024, 0.2, 0.4, 0.33], "Ta from the precursor alone, with no sink for its carbon": [0, 0, 0, 0, 0.094, 0.28, 0.26], "Ta from the precursor alone, if its residues can form solids, and its carbon graphite, with no barrier": [0, 0, 0, 0, 1.1, 2.0, 18], "where_the_layer_swings_from_cycle_to_cycle_so_that_the_last_ones'_mean_is_given": "300 °C", "C left in broken ligands by its first dose": [5.4, 6.4, 8.1, 9.3, 8.9, 7.4, 7.2], "at_300_°C_where_the_cycles_give_no_growth": {"left_on_each_nm2": {"CH2*": 7.7, "N*": 3.5, "H*": 2.5, "C2*": 0.52}}}, "RPBE": {"outcomes": {"50 to 650 °C": "no growth of TaN, with solid C favoured"}, "°C": [100, 150, 200, 250, 300, 350, 400], "Ta in a cycle": [0, 0, 0, 0, 0, 0, 0], "N in a cycle": [0, 0, 0, 0, 0.014, 0.028, -0.0079], "Ta from the precursor alone, with no sink for its carbon": [0.01, 0, 0, 0, 0, 0.0052, 0.011], "Ta from the precursor alone, if its residues can form solids, and its carbon graphite, with no barrier": [0.01, 0, 0, 0, 0, 0.034, 0.11], "still_changing_in_the_last_cycle": "375 to 400 °C", "C left in broken ligands by its first dose": [4.1, 3.0, 2.6, 2.4, 2.3, 2.3, 2.3], "at_400_°C_where_the_cycles_give_no_growth": {"left_on_each_nm2": {"N*": 3.6, "C2*": 3.5, "CH*": 0.089}, "most_limiting_step": "The face is still slowly filling with C, of which the doses remove less than they bring."}}, "rev-vdW-DF2, if every adsorbate crowds every other": {"50 to 75 °C": "no growth of TaN", "100 to 300 °C": "no growth of TaN, with solid C favoured", "325 to 425 °C": "unlimited growth, off the film's composition, with solid C favoured", "450 °C": "unlimited growth, off the film's composition, with solid C favoured; the precursor by itself deposits more if its residues can form TaC", "475 to 500 °C": "self-limited growth, off the film's composition, with solid C favoured; the precursor by itself deposits more if its residues can form TaC", "525 to 575 °C": "no growth of TaN, with solid C favoured; the precursor by itself deposits more if its residues can form TaC", "600 to 650 °C": "no growth of TaN, with solid TaC favoured; the precursor by itself deposits more if its residues can form TaC"}, "rev-vdW-DF2, if a metal atom can join or leave the film with one halogen, as at a kink": {"50 to 300 °C": "no growth of TaN, with solid C favoured", "325 to 375 °C": "unlimited growth, with solid C favoured", "400 °C": "unlimited growth, with solid C favoured; a dose converts or removes nearly all of the main solid within reach, so the amounts may depend on that assumed depth", "425 °C": "unlimited growth, with solid C favoured; a dose converts or removes nearly all of the main solid within reach, so the amounts may depend on that assumed depth; the precursor by itself deposits more if its residues can form Ta2C", "450 to 475 °C": "self-limited growth, with solid C favoured; a dose converts or removes nearly all of the main solid within reach, so the amounts may depend on that assumed depth; the precursor by itself deposits more if its residues can form Ta2C", "500 °C": "no growth of TaN, with solid C favoured; the precursor by itself deposits more if its residues can form TaC", "525 to 650 °C": "no growth of TaN, with solid C favoured"}}, "one_simulated_cycle": {"about": "Cycle 14 of rev-vdW-DF2's simulation at 325 °C, on each nm². Only the largest amounts are given.", "doses": [{"dose": "Ta(CH3)3Cl2", "gases_given_off_less_taken_up": {"H2(g)": 0.75, "HCl(g)": 0.47, "C2H2(g)": 0.43, "Ta(CH3)3Cl2(g)": -0.27, "HCN(g)": 0.11, "N2(g)": 0.0094, "C2H4(g)": 0.0078}, "left_after_its_purge": {"CH2*": 6.0, "N*": 3.5, "H*": 1.9, "C2*": 1.2, "Cl*": 0.072, "NH*": 0.061}, "change_in_solids": {"TaN(s)": 1.3, "Ta5N6(s)": -0.16, "Ta3N5(s)": -0.055}}, {"dose": "(CH3)2NNH2", "gases_given_off_less_taken_up": {"H2(g)": 4.1, "(CH3)2NNH2(g)": -1.5, "HCN(g)": 1.4, "C2H2(g)": 0.66, "N2(g)": 0.56, "HCl(g)": 0.072, "CH4(g)": 0.033}, "left_after_its_purge": {"CH2*": 6.2, "N*": 3.5, "H*": 1.8, "C2*": 1.1, "CH2NCH*": 0.063, "CH2NC*": 0.062}, "change_in_solids": {"TaN(s)": -1.3, "Ta5N6(s)": 0.2, "Ta3N5(s)": 0.058, "Ta4N5(s)": 0.024}}]}, "simulated_window_up_to_400_°C": {"rev-vdW-DF2": "none", "r²SCAN+rVV10": "none", "optB88-vdW": "none", "RPBE": "none", "agreement": "No functional has one.", "rev-vdW-DF2, if every adsorbate crowds every other": "none", "rev-vdW-DF2, if a metal atom can join or leave the film with one halogen, as at a kink": "none"}}